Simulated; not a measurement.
{"formula": "ZnPdF6", "space_group": "R-3", "property": "point defect", "of": {"defect": "Pd on Zn's site"}, "method": {"name": "HSE06 supercell at one k-point, with the atoms held where r²SCAN left them after a search in PBEsol, and corrected for its size", "program": "VASP 6.6.1, with our DFT code for the band gap and the permittivities, and pydefect 0.10.1 for the correction"}, "notes": ["Charges from +4 to −2 were calculated, in a supercell of 64 atoms whose images lie 9.9 Å apart. There, at one mean-value k-point, away from Γ, VASP relaxed 21 defect structures with PBEsol, and then, with r²SCAN, the best at each charge that the defect held. A relaxation stops, often at its first step in the second functional, once it is predicted to gain under 4 meV more in the first or 8 meV in the second, and that gain is counted. One that runs out of steps may have up to 50 meV left. The size correction (after Kumagai and Oba) uses a static permittivity of 6.0 to 7.0 by axis.", "VASP then ran HSE06 on five of the defect's structures and on the perfect cell, with the atoms held. Those are the states that were stable in r²SCAN or might become so, with any other spin that lay lowest in PBEsol but that neither of the two could hold, and the hybrid hasn't tested any other charge. The valence-band top is the perfect cell's highest level, moved by r²SCAN's step from its k-point to the true top, and the gap of 3.9 eV is HSE06's by our DFT code.", "Where Pd has a partly filled d or f shell, its levels are less sure, since its structures and spins come from semilocal functionals, and a hybrid too can misplace such a shell.", "Each charge's spin was chosen at a k-point that splits degenerate levels, and in PBEsol unless another came close there, so a higher one may be the true one. Only the nearest neighbours are listed, so longer bonds may be left out.", "In such a compound of Pd, HSE06's gap may be too wide as well as too narrow, and the levels' depths err with it.", "The remaining notes are on the crystal's structure and ground state.", "In our tests on compounds of Rh, Ir, Pd, Pt or Au with oxygen or a halogen, the gap in r²SCAN was typically 30 to 50% narrower than HSE06's, which may itself be too wide."], "caution": "Some of these results are doubtful; see the notes after them.", "structure": {"cell": {"a": 4.954, "c": 13.646}, "sites": [["Zn", "3a", 0, 0, 0], ["Pd", "3b", 0, 0, 0.5], ["F", "18f", 0.0102, 0.3594, 0.2485]], "relaxed_in": "r²SCAN", "starting_structure": "a measured one from the Crystallography Open Database"}, "values": {"host_band_gap_eV": 3.87, "stable_charges": [2, 1, 0], "further_charges_may_be_stable": true, "transition_levels": [{"charges": "+2/+1", "above_valence_band_eV": 0.5, "below_conduction_band_eV": 3.37}, {"charges": "+1/0", "above_valence_band_eV": 1.72, "below_conduction_band_eV": 2.14}]}, "ground_state": {"method": "r²SCAN", "program": "our DFT code", "energy_above_hull_meV_per_atom": 0, "magnetic_order": "none"}, "notes_on_the_results": {"notes": ["The study in r²SCAN has these doubts. At a charge of −2, but for the move of the conduction-band bottom to HSE06's, electrons are bound hardly more deeply than in the perfect crystal, if at all, and may lie on the host. So that charge isn't counted. The charge −1 misses being stable by 0.24 eV. But its electron is taken to move with the conduction-band bottom from r²SCAN to HSE06, which adds 0.46 eV, while those at −2 aren't, in much the same structure. So it may be stable, and its energy and levels aren't settled. Whether a charge more negative than 0 is stable isn't known, since that turns on an energy that this method can't give. The hybrid ran only on its structures, so a level beside a charge of −2 isn't settled here either.", "As the Fermi level rises through the gap, the defect's charge goes from +2 to +1, then 0. (+2/+1) lies 0.50 eV above the valence-band top and 3.37 eV below the conduction-band bottom. (+1/0) lies 1.72 eV above the valence-band top and 2.14 eV below the conduction-band bottom. No negative state was found to be stable in the gap (though the crossing (0/−1) lies only 0.05 eV inside the conduction band).", "Counting from the valence-band top, the study from r²SCAN's energies, in the same gap, has (+2/+1) at 1.00 eV; (+1/0) at 1.85 eV; (0/−2) at 3.73 eV. Not all of that study's levels are settled.", "At a charge of +2, it has 6 F at 1.97 Å, where Zn had 6 F at 2.01 Å. At a charge of +1, with one unpaired electron and 70% of the atoms' spin on one Pd, it has 6 F at 1.97 to 2.11 Å, where Zn had 6 F at 2.01 Å. At a charge of 0, with two unpaired electrons and 75% of the atoms' spin on one Pd, it has 6 F at 2.08 Å, where Zn had 6 F at 2.01 Å.", "At a charge of +2, HSE06 leaves a force of 1.2 eV/Å, net of any in the perfect cell, on an atom, so that state might gain up to some tenths of an eV by relaxing."], "on_the_method": {"known_error": "This sort of defect wasn't checked systematically, but donors' levels deeper than 0.1 eV were 0.3 eV from measured ones on average, and anion vacancies' 0.5 eV."}}, "run_times": {"this_property": ["Our DFT code, r²SCAN single point (8 atoms, 100 k-points): 5 s on 4 vCPUs (AMD EPYC).", "Our DFT code, HSE06 single point with band energies (8 atoms, 100 k-points, bands at 1 k-point): 22 s on 16 vCPUs (AMD EPYC).", "Our DFT code, r²SCAN single point with band energies (8 atoms, 6×6×6 k-mesh, bands at 4 k-points): 6 s on 4 vCPUs (AMD EPYC).", "Our DFT code, r²SCAN DFPT Γ-point phonons, permittivity and Born charges with their ground state (8 atoms, 196 k-points, further k-points of its own for the field's response): 17 s on 16 vCPUs (AMD EPYC).", "pydefect, finite-size charge corrections, 24 runs: 2 to 4 s each on 4 vCPUs, summing to 58 s.", "Its runs, timed or not, include those on the perfect crystal, and the semilocal search for the defect's structures."]}}